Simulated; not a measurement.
{"formula": "K2U7O22", "space_group": "Pbam", "property": "effective masses", "method": {"name": "r²SCAN without spin–orbit coupling or phonons, as the bare bands' conductivity masses, averaged over each edge's carriers at 300 K", "program": "The DFT code and BoltzTraP2 26.3.1"}, "notes": ["A carrier's mass is the harmonic mean over directions.", "The distance to the next band is the least at one k-point, among the states within 0.1 eV of the edge.", "A density-of-states mass gives the effective density of states at 300 K, and can lie under the conductivity mass where a band isn't parabolic.", "Values are capped at 50 mₑ. A heavier mass is only rough, and the interpolation's noise can make it far too light.", "In reality an actinide's 5f bands are much changed by spin–orbit coupling and by correlation, which are left out, so the figures for any edge that is made of them are only a rough guide.", "Coordinates of k are in the reciprocal axes of the conventional cell.", "The remaining notes are on the crystal's structure and ground state.", "Where empty 5f levels set the gap, that in r²SCAN can be far narrower than a hybrid functional's, and we haven't tested it against measurement.", "With spin–orbit coupling a gap in r²SCAN is usually too narrow, so it needn't be nearer the real one than the gap without."], "caution": "Some of these results are doubtful; see the notes after them.", "values": {"electron_mass_mₑ": "over 50", "electron_masses_by_direction_mₑ": {"along a": "over 50", "along c": "over 50", "along b": "over 50"}, "electron_density_of_states_mass_mₑ": 26, "effective_density_of_conduction_states_at_300_K_per_cm3": 3.3e+21, "conduction_bottom_at": "zone-boundary point k = (0.5, 0.5, 0.5)", "distance_to_the_next_conduction_band_eV": 0.0, "hole_mass_mₑ": 6.9, "hole_masses_by_direction_mₑ": {"along a": 3.4, "along b": 7.7, "along c": "over 50"}, "hole_density_of_states_mass_mₑ": 7.8, "effective_density_of_valence_states_at_300_K_per_cm3": 5.4e+20, "valence_top_at": "zone-boundary point k = (0, 0, 0.5)", "distance_to_the_next_valence_band_eV": 0.0}, "structure": {"cell": {"a": 6.957, "b": 19.675, "c": 7.262}, "sites": [["K", "4g", 0.1905, 0.3129, 0], ["U", "2b", 0, 0, 0.5], ["U", "4g", 0.2294, 0.044, 0], ["U", "4h", 0.023, 0.7839, 0.5], ["U", "4h", 0.0532, 0.5968, 0.5], ["O", "4e", 0, 0, 0.193], ["O", "4g", 0.1095, 0.1232, 0], ["O", "4g", 0.1647, 0.461, 0], ["O", "4h", 0.0689, 0.0938, 0.5], ["O", "4h", 0.163, 0.3262, 0.5], ["O", "4h", 0.193, 0.4867, 0.5], ["O", "4h", 0.205, 0.6929, 0.5], ["O", "8i", 0.0247, 0.7803, 0.251], ["O", "8i", 0.0805, 0.5928, 0.241]], "relaxed_in": "r²SCAN", "starting_structure": "a calculated one from the Materials Project"}, "ground_state": {"method": "r²SCAN", "program": "dft", "energy_above_hull_meV_per_atom": 9, "magnetic_order": "none"}, "notes_on_the_results": {"notes": ["The conduction band comes within 0.02 eV of its bottom at the zone-boundary point k = (0, 0, 0.5) too.", "Electrons, whose edge lies at the zone-boundary point k = (0.5, 0.5, 0.5): 590 mₑ along a, 830 along c and 2500 along b, with a harmonic mean of 910. Their band comes within 0.02 eV of that edge at the zone-boundary point k = (0, 0, 0.5), where the gap counts as direct. Their density-of-states mass, with all bands and valleys, is 25.6 mₑ. Two bands meet at the edge, to within 5 meV.", "Holes, whose edge lies at the zone-boundary point k = (0, 0, 0.5): 3.42 mₑ along a, 7.65 along b and 99 along c, with a harmonic mean of 6.93. Their density-of-states mass, with all bands and valleys, is 7.75 mₑ. At the edge's own wavevector, the next band lies 0.08 eV lower. Among the states within 0.1 eV of the edge, that vertical distance falls to zero.", "With spin–orbit coupling the valence top is at Γ, so the holes' masses may differ from these.", "The gap of these bands, 1.72 eV, is well under HSE06's with spin–orbit coupling, 2.98, so their edges may be other states than the real ones, or have other shapes.", "The remaining notes are on the crystal's structure and ground state.", "The ground state's band edges weren't searched for again with spin–orbit coupling, so its gap with that may be too wide."], "on_the_method": {"known_error": "We have no test on bands as narrow as its electrons' and holes', whose masses depend strongly on the functional, and whose real carriers often hop as small polarons."}}, "run_times": {"this_property": ["r²SCAN single point with band energies, 8 runs (62 atoms, 12 k-points): from 14 s (bands at 2 k-points) to 2.2 min (bands at 160 k-points) on 16 vCPUs, summing to 11 min.", "BoltzTraP2, band interpolation and Boltzmann transport (62 atoms, 28 bands, 202 irreducible k-points): 5 s on 4 vCPUs (AMD EPYC).", "Together these used 3.1 vCPU-hours."]}}